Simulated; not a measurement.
{"formula": "CsDyZnTe3", "space_group": "Cmcm", "property": "an insulator's band gap by Slater's half-occupation idea, a semilocal stand-in for GW", "method": {"name": "the DFT-1/2 method, starting from the crystal as relaxed in r²SCAN+rVV10", "program": "VASP 6.6.1; Quantum ESPRESSO 7.5 for the free atoms' tabulated potentials", "run_in": "PBEsol-1/2", "in_general": "Ferreira, Marques and Teles's method (2008) adds to PBEsol the change in an atom's potential on losing half an electron, cut off to give the widest gap. It is self-consistent, without spin–orbit coupling. Against Tran and Blaha's measured gaps (2017), ours average 0.3 eV too wide for 32 semiconductors (at worst 1.0), and too narrow for five wide-gap oxides (0.5), seven wide-gap halides (1.0), and copper(I) oxide and halides (0.9). Quantum ESPRESSO's atomic code gives that change in the potential, and VASP the levels. Our own scripts trim the change, add it to the PAW data, choose the shells and radii, and find the band edges.", "caveats": ["Its base functional and its rule for d shells were kept here partly because the alternatives overshot measured gaps further, and this crystal may have been among those compared.", "Our PAW files hold the 4f electrons of Dy in the core, as those of a trivalent ion, so its 4f moments and levels are left out unless a method treats that shell by name."]}, "values": {"band_gap_in_PBEsol-1/2_in_eV": 2.52, "excess_of_the_least_direct_gap_over_the_band_gap_in_PBEsol-1/2_in_eV": 0}, "structure": {"cell": {"a": 4.376, "b": 16.74, "c": 11.604}, "sites": [["Cs", "4c", 0, 0.2556, 0.25], ["Dy", "4a", 0, 0, 0], ["Zn", "4c", 0, 0.5402, 0.25], ["Te", "4c", 0, 0.9419, 0.25], ["Te", "8f", 0, 0.377, 0.557]], "relaxed_in": "r²SCAN+rVV10", "starting_structure": "a measured one from the Crystallography Open Database"}, "notes_on_the_results": {"notes": ["Band gap in PBEsol-1/2, by VASP, on the structure that r²SCAN+rVV10 gave: 2.52 eV, direct, at Γ.", "In plain PBEsol, the valence top's projection on the atoms' orbitals is 89% Te p. Half an electron was taken from Te 5p.", "The radius was scanned on a coarser k-mesh, where plain PBEsol gives a gap of 1.27 eV. With Te 5p's potential cut off at 1.81, 2.12 and 2.47 Å, the gap is 2.32, 2.52 and 2.36 eV, so 2.14 Å was taken, at the peak of a curve through those.", "With the correction, the projection is 89% Te p at the valence top, and 39% Dy d and 27% Zn s at the conduction bottom.", "Band gap in r²SCAN+rVV10 itself, by our DFT code in the ground state: 1.69 eV, direct, at Γ."]}, "run_times": {"this_calculation": ["VASP, PBEsol-1/2 ground state and band-edge search, with the coarser runs that choose the correction (12 atoms, 24 k-points): 2.8 min on 16 vCPUs (Intel Xeon)."]}}